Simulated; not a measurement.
{"formula": "C9H27Si3Sn", "space_group": "R32", "property": "relaxed structure and formation energy", "method": {"name": "r²SCAN+rVV10", "program": "dft", "known_error": "On molecular and organic crystals with hydrogen in our tests, none with a Hubbard U, it put 14 formation energies 0.1 eV per atom below their measured enthalpies, and made volumes 5% too small, on average. Its competing phases and elements may have used any of our builds. Put on one zero, their energies agreed within 0.13 meV per atom in nine of ten, but about one magnetic run in fifty ended in another state."}, "notes": ["The values with spin–orbit coupling rest on a further run, with no atom moved. All the others leave it out.", "The hull is built from a list of measured and predicted phases of these elements, in the same method. Most of those were relaxed by a learned potential and then loosely by DFT, which in a few left the potential's cell as it was.", "The formation energy leaves out zero-point energy, which matters with so much hydrogen.", "The cohesive energy is relative to free atoms, and not to free molecules.", "An organic compound can lie far above the hull and still keep, since its bonds change only over high barriers.", "The groups are judged by their atoms' distances, and leave out bonds to metals.", "A label such as C1 counts that element's sites, in the structure's order.", "Our list of phases has no other structure of this formula, so none was compared.", "In a crystal of molecules, the gap in r²SCAN+rVV10 was typically 35 to 45% narrower than by G₀W₀ in our tests."], "caution": "Some of these results are doubtful; see the notes after them.", "values": {"formation_energy_eV_per_atom": -0.19, "energy_above_hull_meV_per_atom": 64, "cohesive_energy_eV_per_atom": 3.95, "band_gap_eV": 3.98, "gap_is_direct": false, "least_direct_gap_eV": 4.12, "density_g_per_cm3": 1.23, "volume_Å3_per_atom": 11.43, "magnetic_order": "none", "formation_energy_with_spin_orbit_eV_per_atom": -0.19, "band_gap_with_spin_orbit_eV": 3.94, "least_direct_gap_with_spin_orbit_eV": 4.05, "covalent_groups_of_non_metals_per_formula_unit": {"C3H9Si": 3}, "dimensions_of_bonding": 0, "is_polar": false, "nearest_neighbours_Å": {"C–H": 1.09, "Si–C": 1.88, "Sn–Si": 2.59}, "neighbours": {"Sn": "3 Si at 2.59 Å and 1 Sn at 2.80 Å", "Si": "3 C at 1.88 Å and 1 Sn at 2.59 Å [SiC₃, with angles of 108 and 109°]", "C1, C2 and C3": "3 H at 1.09 to 1.10 Å and 1 Si at 1.88 Å", "H1, H2, H3, H4, H5, H6, H7, H8 and H9": "1 C at 1.09 to 1.10 Å"}, "lowest_mixture_of_other_formulas": [{"formula": "CH4", "space_group": "I-43m", "share_of_atoms": 0.844, "formation_energy_eV_per_atom": -0.258, "structure_is_from": "the Materials Project"}, {"formula": "SiC", "space_group": "P6_3mc", "share_of_atoms": 0.113, "formation_energy_eV_per_atom": -0.324, "structure_is_from": "the Materials Project"}, {"formula": "Sn", "share_of_atoms": 0.025}, {"formula": "Si", "share_of_atoms": 0.019}], "energy_above_that_mixture_meV_per_atom": 64}, "structure": {"cell": {"a": 16.43, "c": 11.733}, "sites": [["Sn", "6c", 0, 0, 0.1195], ["Si", "18f", 0.0812, 0.1665, 0.2083], ["C", "18f", -0.003, 0.2159, 0.8053], ["C", "18f", 0.0562, 0.8997, 0.3645], ["C", "18f", 0.0841, 0.616, 0.81], ["H", "18f", -0.0164, 0.8446, 0.3794], ["H", "18f", 0.0374, 0.2901, 0.23], ["H", "18f", 0.0195, 0.5875, 0.8605], ["H", "18f", 0.0667, 0.9635, 0.4067], ["H", "18f", 0.0147, 0.238, 0.8939], ["H", "18f", -0.0256, 0.756, 0.1412], ["H", "18f", 0.0766, 0.8081, 0.0562], ["H", "18f", 0.0631, 0.2404, 0.7591], ["H", "18f", 0.1019, 0.8782, 0.4068]], "relaxed_in": "r²SCAN+rVV10", "before_relaxation": {"source": "a measured one from the Crystallography Open Database", "space_group": "R32", "cell": {"a": 16.29, "c": 11.578}, "sites": [["Sn", "6c", 0, 0, 0.1207], ["Si", "18f", 0.0817, 0.1686, 0.2048], ["C", "18f", 0.0167, 0.226, 0.786], ["C", "18f", 0.0531, 0.8814, 0.3522], ["C", "18f", 0.0763, 0.5842, 0.7773], ["H", "18f", 0.0027, 0.8167, 0.3535], ["H", "18f", 0.0085, 0.2675, 0.2566], ["H", "18f", 0.0184, 0.5244, 0.78], ["H", "18f", 0.0321, 0.921, 0.3876], ["H", "18f", 0.0331, 0.2517, 0.8626], ["H", "18f", 0.0332, 0.7647, 0.1365], ["H", "18f", 0.0697, 0.8361, 0.0328], ["H", "18f", 0.0722, 0.2333, 0.7477], ["H", "18f", 0.1066, 0.887, 0.3939]]}}, "measured": ["The calculation began from the structure of COD 4076216 (Baumgartner et al., Organometallics, 2005, doi:10.1021/om050835o)."], "notes_on_the_results": {"notes": ["DFT reaches this structure both by itself and after a learned potential has taken the relaxation's first steps. No distortion of lower symmetry was looked for, except any that an order of spins or orbitals brings, so the crystal may be unstable against one.", "The crystal's relaxation moved far from the starting structure.", "The strongest bonds, judged by their lengths, form separate Sn₂Si₆C₁₈H₅₄ groups, and the shortest contact between those is H–H at 2.28 Å. Between atoms other than H it is C–C at 3.41 Å.", "The formation energy is relative to grey Sn, diamond Si, graphite and H₂ molecules.", "No moments survive from a start with parallel spins.", "The band gap is indirect, from the zone-boundary point k = (0.5, 0.5, 0) to Γ. The least direct gap lies at a point near k = (0, 0, 0.32). Here k is in the reciprocal axes of the conventional cell."]}, "run_times": {"relaxation_and_ground_state": ["The learned potential PET-MAD, first guess at the structure, which DFT may not use (80 atoms): 46 s on 4 vCPUs (AMD EPYC).", "r²SCAN+rVV10 single point, 3 runs (80 atoms): from 8 s (2×2×2 k-mesh) to 32 s (3×3×3 k-mesh, spin-polarised) on 16 vCPUs, summing to 70 s.", "r²SCAN+rVV10 relaxation, 3 runs (80 atoms): from 22 s (2×2×2 k-mesh, 12 steps) to 51 s (3×3×3 k-mesh, 11 steps) on 16 vCPUs (AMD EPYC), summing to 1.7 min.", "r²SCAN+rVV10 single point with band energies, 4 runs (80 atoms, 3×3×3 k-mesh): from 17 s (bands at 6 k-points) to 25 s (bands at 14 k-points) on 16 vCPUs (AMD EPYC), summing to 84 s.", "r²SCAN+rVV10+SOC single point with band energies (80 atoms, 2×2×2 k-mesh, bands at 8 k-points): 28 s on 16 vCPUs (AMD EPYC).", "Together these used 79 vCPU-minutes."]}}